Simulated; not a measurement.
{"formula": "GaHfTa2N2", "space_group": "P6_3/mmc", "property": "optical response and colour of a metal", "method": {"name": "r²SCAN", "program": "dft", "known_error": "In our tests on 21 metals, its reflectance near 633 nm missed the measured one by 4 percentage points in the median, but by 19 to 28 in copper, TiN and AuAl₂, and in an earlier test by 38 in VN."}, "notes": ["The spectrum is that of independent particles, without local fields or spin–orbit coupling. The free electrons' damping isn't calculated, but taken as 0.1 eV. The transitions between bands are smeared by 0.1 eV, and their lifetimes, which would smooth peaks and dips, are left out.", "A reflectance is a flat surface's at normal incidence, and the colour is that of its mirror reflection in daylight. They and ε are means over polarisations. The film is free-standing and has that mean ε, and the sunlight is AM1.5G. The sphere is far smaller than the wavelength, and a value for a range is a mean over photon energy.", "The lowest plasmon is taken as the first energy at which ε₁ rises through zero with an ε₂ under 2, or under 5 if that zero is sharp. The strongest peak of energy loss can lie far higher. Over 8 eV ε₁ often grazes zero, so the plasmon can be many eV wide, and another zero could have counted. Its energy hasn't been tested against measurement."], "structure": {"cell": {"a": 3.081, "c": 19.124}, "sites": [["Ga", "2b", 0, 0, 0.25], ["Hf", "2a", 0, 0, 0], ["Ta", "4f", "1/3", "2/3", 0.1365], ["N", "4f", "1/3", "2/3", 0.5684]], "relaxed_in": "r²SCAN", "starting_structure": "a calculated one, made by putting other elements into a structure from the Materials Project or the Crystallography Open Database and relaxing it with the learned potential PET-OMat"}, "values": {"unscreened_plasma_energy_of_free_electrons_eV": 4.33, "least_unscreened_plasma_energy_over_polarisations_eV": 3.09, "polarisation_of_plasmon_and_onset": "across c", "lowest_plasmon_eV": 19.12, "interband_onset_eV": null, "reflectance_percent": {"450 nm": 64, "550 nm": 57, "633 nm": 57, "650 nm": 56}, "permittivity_at_633_nm": {"ε1": 8.3, "ε2": 31}, "interband_ε2": {"0.5 eV": 62, "0.75 eV": 32, "1 eV": 19, "1.25 eV": 16, "1.5 eV": 20, "2 eV": 31, "3 eV": 15, "5 eV": 6.2}, "colour_CIELAB": {"L*": 81, "a*": 2, "b*": -4, "C*": 4}, "sunlight_absorbed_by_an_opaque_piece_percent": 42, "daylight_through_a_10_nm_film_percent": 16, "width_of_hyperbolic_range_eV": 0.0, "absorption_of_a_small_sphere_in_water_um2_per_um3": {"400 to 700 nm": 11, "700 to 1350 nm": 4.9}, "mean_interband_ε2_from_800_to_2500_nm": 26}, "ground_state": {"method": "r²SCAN", "program": "dft", "energy_above_hull_meV_per_atom": 120, "magnetic_order": "none"}, "notes_on_the_results": {"notes": ["The free electrons' plasma energy is 4.33 eV (4.8 across c and 3.1 along c). The plasmon is given for light polarised across c, where the crystal conducts best. That polarisation's ε₁ first rises through zero at 1.21 eV, but with an ε₂ of 20 that is too damped to count as a plasmon. The lowest zero that is sharp, or has little loss, is the plasmon at 19.12 eV.", "Up to 8 eV, the mean ε₂ of the transitions between bands has local peaks of 31 at 2.0 eV and 9.4 at 6.8 eV. For light polarised across c, the ε₂ of the transitions between bands is already over 1 at 0.3 eV, the lowest energy that is looked at, so no onset is given. A clear window, in which it stays under 1 just above the plasmon, is looked for only where the plasmon lies under 5 eV.", "At 633 nm, depending on the polarisation, it reflects 58% across c and 54% along c, a contrast of 4 points.", "Between 0.5 and 5 eV, a small sphere of it in water absorbs with its most prominent peak at 4.76 eV, where its cross-section for each volume is 66 μm² per μm³ and ε is −0.93 + 6.2i for the polarisation that absorbs most. The sphere's plasmon needs ε₁ near −3.5 and a small ε₂.", "From 2.08 eV to 2.65 eV, ε₁ is negative for one polarisation and positive for another, and that is the widest of several such stretches. But to count as hyperbolic it has to be larger in size than ε₂ in both, and no such range is 0.05 eV wide. Within that stretch it comes nearest at 2.58 eV, where ε is −5.5 + 23i across c and 9.6 + 37i along c."]}, "run_times": {"this_property": ["r²SCAN single point with independent-particle optics (12 atoms, 588 k-points, 157 bands, k·p interpolation between the k-points): 2.2 min on 4 vCPUs (Intel Xeon)."]}}